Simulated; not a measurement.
{"material": "amorphous SiO₂/largely crystalline HfO₂ with an oxide layer of 50% Ca and 50% La", "family": "dipole layers between amorphous silica and largely crystalline hafnia", "design": {"dopant": "Ca", "codopant": "La", "share": 50}, "added_cations_1e14_per_cm2": {"Ca": 3.63, "La": 3.63}, "method": "Learned potentials made this structure. NEP89 quenched the two films, and PET-MAD relaxed them, and then, with every mass set to 25 u, melted the middle of the stack at 5000 K, held it at 3200 K for 4.5 ps, cooled it to 1400 K in 9 ps and then to 100 K, and relaxed it. r²SCAN at 500 eV (PAW, Γ point, dipole correction) then relaxed it for up to 12 steps, towards 0.12 eV/Å. Atoms tagged 0 stayed where the potentials put them, and those tagged 2 moved as one body. The undoped stacks' and crystalline oxides' values were calculated beforehand in the DFT code, with the same PAW files. A threshold shift is the vacuum step of a blank, which is the same stack with a layer of HfO₂, less this stack's.", "check_against_measurements": "This method missed its check: for six elements, differences between mean shifts were 0.32 V off, where 0.25 was allowed and predicting no change gives 0.44. That supports a large change's direction, and not its size. The other quantities are unchecked. No measured shift was compared for Ca.", "limits": "There is no silicon channel, gate metal or fixed charge, and the layer was put at the interface by hand. The potentials have no explicit long-range electrostatics. PET-MAD's energies favour large dipoles more than r²SCAN's do, so it probably exaggerates differences between layers. The slab's free faces can set its gap. The melt's height is fixed by an assumed volume for each oxide, which the added thickness mostly repeats.", "note": "This is one small glass. Its step scatters from glass to glass by 0.6 to 1.2 V, depending on the layer, so only the mean of many is a prediction. A state's shares are as the DFT code divides it among the atoms, and another division would give other shares.", "zero_of_the_shifts": "The blank only adds HfO₂ to HfO₂, which should shift nothing, yet its vacuum step lies 0.26 ± 0.05 V from that of the stack with no layer, for an unknown cause. So the zero of these shifts is unsure by about that much, and those from the blank were mostly more negative than the measured ones.", "threshold_shift_of_all_cells_V": {"mean": -0.722, "standard_error": 0.076, "cells": 127, "mean_from_the_stack_with_no_layer": -0.454}, "r2SCAN": {"vacuum_step_hafnia_less_silica_eV": 0.425, "slab_gap_eV": 3.11, "highest_filled_state_shares": {"O": 0.9, "Si": 0.0, "Hf": 0.02, "La": 0.07, "Ca": 0.01}, "lowest_empty_state_shares": {"O": 0.61, "Si": 0.36, "Hf": 0.0, "La": 0.0, "Ca": 0.02}, "threshold_shift_V": -1.222, "largest_force_left_eV_per_angstrom": 0.1, "dopants": {"Ca": {"effective_coordination_number": 4.58, "oxygen_bond_angstrom": 2.35, "share_of_its_oxygens_on_Si": 0.72, "share_of_its_oxygens_on_Hf": 0.33}, "La": {"effective_coordination_number": 5.73, "oxygen_bond_angstrom": 2.439, "share_of_its_oxygens_on_Si": 0.56, "share_of_its_oxygens_on_Hf": 0.44}}, "Si_O_Si_bridges": 40, "oxygens_on_one_Si": 15, "O_O_bonds": 0}, "structure_from_the_learned_potentials": {"cell_angstrom": [10.5, 10.5, 29.0], "elements": "O Si O O Si O O O Si O O O Si Si O O Si O O Si Si Si O O O O O O O Si Si O O Si O Si Si O Si O O O O O O O Si O O Si O Si O Si O Si O O O Si O O O Si O O Si Si O O O O O O Hf O O Hf O Hf O Hf O O Hf O O O O O O Hf O O Hf Hf O O Hf O Hf O O O O O O Hf Hf Hf O Hf O Hf Hf O Hf O O O O Hf O O O Hf Hf O O Hf O O O Hf O O Hf O O O Hf O O O La O La O O O O La Ca La Ca O O Ca O O Ca O", "tags": "111010011110011110000000011011011100110100001000111110100110100100001011222122221211212122112121111122112111112221121122112212211222121112221221111111111111111111", "positions_angstrom": [[0.529, 9.525, 12.237], [9.43, 9.033, 12.442], [5.848, 5.958, 9.42], [5.727, 4.44, 7.468], [0.569, 9.632, 10.593], [9.86, 3.636, 6.068], [4.069, 10.345, 7.806], [7.315, 7.838, 10.486], [7.702, 1.171, 12.976], [6.906, 3.787, 9.832], [5.797, 6.965, 12.374], [3.89, 1.062, 5.464], [5.192, 7.603, 6.252], [5.886, 8.779, 16.26], [1.048, 5.822, 10.788], [3.074, 6.087, 9.369], [1.566, 6.678, 9.514], [2.062, 2.992, 5.817], [9.553, 6.292, 6.226], [6.739, 4.906, 8.625], [4.602, 10.347, 6.261], [10.162, 10.208, 6.694], [0.714, 2.523, 8.004], [4.682, 3.587, 5.38], [3.867, 2.398, 7.722], [9.19, 7.653, 13.104], [2.12, 3.349, 11.172], [0.279, 1.008, 5.896], [8.799, 2.084, 9.289], [8.331, 8.516, 9.496], [3.622, 2.554, 6.103], [1.328, 8.374, 9.847], [4.715, 2.786, 11.802], [5.854, 8.157, 11.305], [6.201, 0.14, 6.429], [4.479, 6.776, 9.096], [9.006, 2.54, 15.407], [0.561, 0.812, 10.339], [4.22, 1.172, 8.748], [3.338, 1.233, 10.066], [7.399, 4.626, 5.492], [4.439, 8.884, 5.554], [8.222, 4.952, 7.939], [5.248, 6.187, 5.457], [5.9, 1.437, 9.204], [1.017, 6.368, 7.933], [5.783, 4.693, 5.875], [9.318, 7.638, 8.562], [3.673, 1.046, 16.025], [1.928, 4.866, 11.917], [2.696, 1.25, 12.632], [3.3, 2.183, 11.454], [8.495, 10.244, 12.861], [8.778, 4.847, 6.392], [5.769, 9.625, 11.855], [7.301, 9.563, 6.931], [8.658, 9.953, 6.153], [8.875, 2.044, 13.785], [7.646, 2.334, 16.271], [10.303, 7.266, 7.317], [7.532, 1.782, 11.459], [10.142, 0.188, 8.248], [4.367, 7.405, 7.622], [7.205, 2.155, 9.917], [7.586, 9.566, 8.534], [0.325, 8.695, 6.663], [10.347, 1.604, 9.015], [0.586, 2.57, 6.388], [0.966, 4.453, 13.16], [6.732, 8.081, 6.529], [9.406, 9.193, 10.605], [4.68, 7.982, 10.146], [8.739, 9.521, 21.606], [5.24, 6.798, 21.805], [1.741, 8.272, 23.191], [10.266, 1.74, 16.063], [3.482, 1.876, 23.615], [10.487, 0.436, 22.085], [5.233, 4.268, 21.608], [10.487, 5.684, 22.092], [7.155, 2.909, 19.239], [5.242, 8.271, 23.195], [3.468, 5.396, 19.895], [5.143, 0.372, 18.277], [6.988, 0.434, 22.092], [1.687, 8.006, 17.924], [6.986, 1.874, 23.62], [6.4, 4.819, 14.201], [10.49, 9.567, 23.558], [1.738, 6.797, 21.803], [10.449, 6.501, 16.14], [8.707, 4.177, 19.53], [1.737, 1.548, 21.799], [10.468, 5.445, 19.915], [8.734, 3.02, 23.196], [1.733, 9.307, 19.536], [1.791, 0.109, 17.871], [8.607, 5.416, 17.934], [6.938, 1.219, 17.929], [5.255, 5.611, 17.999], [1.734, 3.02, 23.192], [6.993, 9.567, 23.568], [3.561, 4.28, 15.064], [6.786, 10.055, 16.574], [3.49, 7.128, 23.615], [4.961, 8.343, 17.62], [1.728, 5.42, 18.009], [5.256, 4.048, 19.353], [0.183, 1.37, 18.047], [3.423, 6.714, 18.146], [10.486, 1.873, 23.616], [3.488, 5.684, 22.09], [8.739, 6.798, 21.804], [3.495, 1.514, 17.973], [1.78, 4.032, 19.459], [8.737, 1.551, 21.802], [10.459, 6.807, 18.158], [10.468, 8.212, 19.755], [3.492, 9.57, 23.566], [10.491, 7.125, 23.619], [1.789, 2.77, 17.753], [8.747, 9.383, 19.467], [5.245, 9.518, 21.61], [5.238, 1.547, 21.806], [6.971, 5.422, 19.956], [8.741, 8.271, 23.192], [6.987, 5.683, 22.093], [10.305, 2.942, 19.276], [3.129, 6.843, 16.134], [3.487, 0.434, 22.089], [6.978, 4.316, 23.569], [1.744, 9.519, 21.605], [3.379, 0.172, 19.969], [5.234, 3.022, 23.194], [7.029, 0.168, 19.923], [0.092, 0.226, 19.915], [5.156, 9.37, 19.553], [8.728, 4.27, 21.611], [6.992, 7.124, 23.62], [1.734, 4.269, 21.609], [7.044, 6.736, 18.222], [10.48, 4.316, 23.565], [3.483, 4.319, 23.566], [3.538, 2.926, 19.6], [1.441, 4.659, 15.704], [9.472, 4.071, 15.266], [8.505, 6.128, 14.839], [4.818, 8.881, 15.032], [8.753, 7.976, 17.954], [5.188, 2.802, 17.642], [8.848, 0.442, 18.091], [4.568, 6.338, 14.389], [2.787, 9.231, 16.204], [5.298, 2.885, 15.22], [4.576, 0.015, 13.401], [6.87, 8.166, 19.601], [3.512, 8.118, 19.677], [0.668, 2.182, 12.806], [6.37, 1.233, 13.81], [6.731, 7.333, 16.128], [5.649, 4.747, 11.851], [3.329, 5.53, 12.308]]}, "structure_after_r2SCAN": {"cell_angstrom": [10.5, 10.5, 29.0], "elements": "O Si O O Si O O O Si O O O Si Si O O Si O O Si Si Si O O O O O O O Si Si O O Si O Si Si O Si O O O O O O O Si O O Si O Si O Si O Si O O O Si O O O Si O O Si Si O O O O O O Hf O O Hf O Hf O Hf O O Hf O O O O O O Hf O O Hf Hf O O Hf O Hf O O O O O O Hf Hf Hf O Hf O Hf Hf O Hf O O O O Hf O O O Hf Hf O O Hf O O O Hf O O Hf O O O Hf O O O La O La O O O O La Ca La Ca O O Ca O O Ca O", "tags": "111010011110011110000000011011011100110100001000111110100110100100001011222122221211212122112121111122112111112221121122112212211222121112221221111111111111111111", "positions_angstrom": [[0.494, 9.47, 12.2], [9.349, 9.196, 12.395], [5.786, 5.894, 9.43], [5.727, 4.44, 7.468], [0.543, 9.665, 10.57], [9.86, 3.636, 6.068], [4.069, 10.345, 7.806], [7.36, 7.652, 10.353], [7.57, 1.274, 12.864], [6.879, 3.76, 9.791], [5.831, 7.003, 12.362], [3.89, 1.062, 5.464], [5.192, 7.603, 6.252], [5.302, 9.232, 15.88], [0.928, 5.873, 10.705], [3.05, 6.152, 9.374], [1.539, 6.73, 9.493], [2.062, 2.992, 5.817], [9.553, 6.292, 6.226], [6.739, 4.906, 8.625], [4.602, 10.347, 6.261], [10.162, 10.208, 6.694], [0.714, 2.523, 8.004], [4.682, 3.587, 5.38], [3.867, 2.398, 7.722], [8.891, 7.826, 12.929], [2.119, 3.476, 10.858], [0.279, 1.008, 5.896], [8.788, 2.096, 9.199], [8.338, 8.512, 9.482], [3.622, 2.554, 6.103], [1.303, 8.423, 9.799], [4.495, 2.753, 11.952], [5.99, 8.114, 11.227], [6.201, 0.14, 6.429], [4.479, 6.776, 9.096], [8.525, 2.973, 15.094], [0.582, 0.81, 10.296], [4.22, 1.172, 8.748], [3.365, 1.211, 10.085], [7.399, 4.626, 5.492], [4.439, 8.884, 5.554], [8.222, 4.952, 7.939], [5.248, 6.187, 5.457], [5.881, 1.442, 9.104], [1.017, 6.368, 7.933], [5.783, 4.693, 5.875], [9.318, 7.638, 8.562], [2.928, 1.498, 15.662], [1.808, 4.858, 11.754], [2.397, 1.325, 12.516], [3.077, 2.257, 11.39], [8.695, 10.554, 12.913], [8.778, 4.847, 6.392], [6.111, 9.618, 11.653], [7.301, 9.563, 6.931], [8.658, 9.953, 6.153], [8.49, 2.474, 13.503], [7.172, 2.762, 15.948], [10.303, 7.266, 7.317], [7.412, 1.665, 11.297], [10.142, 0.188, 8.248], [4.367, 7.405, 7.622], [7.202, 2.139, 9.805], [7.586, 9.566, 8.534], [0.325, 8.695, 6.663], [10.347, 1.604, 9.015], [0.586, 2.57, 6.388], [0.855, 4.369, 12.961], [6.732, 8.081, 6.529], [9.339, 9.303, 10.569], [4.732, 7.99, 10.135], [8.12, 10.043, 21.189], [4.621, 7.32, 21.388], [1.122, 8.794, 22.774], [9.807, 2.104, 15.652], [2.863, 2.398, 23.198], [9.868, 0.958, 21.668], [4.614, 4.791, 21.191], [9.868, 6.207, 21.674], [6.546, 3.415, 18.86], [4.623, 8.793, 22.778], [2.857, 5.908, 19.484], [4.531, 0.845, 17.851], [6.369, 0.956, 21.675], [1.109, 8.492, 17.516], [6.367, 2.396, 23.203], [5.929, 4.913, 14.045], [9.871, 10.089, 23.141], [1.119, 7.32, 21.386], [9.881, 7.0, 15.774], [8.099, 4.678, 19.124], [1.117, 2.07, 21.382], [9.833, 5.958, 19.501], [8.115, 3.543, 22.779], [1.132, 9.8, 19.13], [1.178, 0.587, 17.484], [7.984, 5.891, 17.496], [6.342, 1.703, 17.593], [4.646, 6.109, 17.59], [1.115, 3.542, 22.775], [6.374, 10.09, 23.151], [3.128, 4.596, 14.882], [6.208, 10.479, 16.251], [2.87, 7.65, 23.198], [4.289, 8.838, 17.186], [1.114, 5.926, 17.652], [4.658, 4.536, 18.928], [-0.408, 1.841, 17.705], [2.812, 7.207, 17.78], [9.867, 2.395, 23.199], [2.869, 6.207, 21.673], [8.12, 7.32, 21.387], [2.879, 2.0, 17.629], [1.16, 4.529, 19.075], [8.118, 2.073, 21.385], [9.866, 7.309, 17.77], [9.867, 8.73, 19.336], [2.873, 10.092, 23.149], [9.872, 7.647, 23.202], [1.171, 3.26, 17.392], [8.132, 9.868, 19.06], [4.626, 10.04, 21.193], [4.619, 2.069, 21.389], [6.364, 5.93, 19.543], [8.122, 8.794, 22.775], [6.368, 6.205, 21.676], [9.681, 3.446, 18.883], [2.522, 7.214, 15.73], [2.868, 0.956, 21.672], [6.358, 4.838, 23.152], [1.125, 10.041, 21.188], [2.762, 0.699, 19.544], [4.615, 3.544, 22.777], [6.416, 0.679, 19.503], [-0.504, 0.738, 19.52], [4.537, 9.864, 19.143], [8.109, 4.792, 21.194], [6.372, 7.646, 23.203], [1.115, 4.791, 21.192], [6.445, 7.215, 17.86], [9.86, 4.838, 23.148], [2.864, 4.841, 23.149], [2.938, 3.446, 19.198], [0.983, 5.209, 15.37], [9.052, 4.483, 14.987], [7.919, 6.468, 14.618], [4.296, 9.301, 14.599], [8.137, 8.443, 17.575], [4.612, 3.238, 17.24], [8.263, 0.918, 17.706], [4.192, 6.551, 14.258], [2.261, 9.703, 15.773], [4.726, 2.995, 14.794], [4.533, 0.116, 12.767], [6.241, 8.678, 19.196], [2.905, 8.623, 19.302], [0.552, 2.175, 13.49], [6.21, 1.19, 13.638], [6.117, 7.766, 15.772], [5.445, 4.787, 11.806], [3.182, 5.589, 12.164]]}, "run_times": ["melt and quench of 2 cells with the learned potential PET-MAD, 64 runs (162 atoms): 2,109 to 5,651 s each on 4 vCPUs (AMD EPYC, Intel Xeon).", "r²SCAN relaxation, 128 runs (162 atoms): 99 to 1,797 s each on 16 vCPUs (AMD EPYC, Intel Xeon).", "HSE06 single point, 4 runs (162 atoms): 420 to 709 s each on 16 vCPUs (AMD EPYC)."]}